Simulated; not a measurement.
{"formula": "SrGe2", "space_group": "P-3m1", "property": "relaxed structure and ground state", "method": {"name": "RPBE", "program": "dft", "in_general": "The crystal is relaxed with density functional theory in a plane-wave PAW code, using RPBE, a GGA functional, with spin. DFT starts from a learned potential's guess (PET-MAD or PET-OMat) where that lies near the starting structure, and from the starting structure too where the guess goes far. A few collinear magnetic orders are tried wherever a moment survives, and the relaxation keeps the starting symmetry unless such an order lowers it. All this is at 0 K, for perfectly ordered crystals, without zero-point energy, spin–orbit coupling, a Hubbard U or long-range dispersion forces."}, "values": {"volume_Å3_per_atom": 26.98, "density_g_per_cm3": 4.78, "formation_energy_eV_per_atom": -0.462, "band_gap_eV": 0.0, "magnetic_order": "none"}, "structure": {"cell": {"a": 4.213, "c": 5.267}, "sites": [["Sr", "1a", 0, 0, 0], ["Ge", "2d", "1/3", "2/3", 0.4041]], "relaxed_in": "RPBE", "starting_structure": "a measured one from the Crystallography Open Database", "before_relaxation": {"space_group": "P-3m1", "cell": {"a": 4.104, "c": 5.165}, "sites": [["Sr", "1a", 0, 0, 0], ["Ge", "2d", "1/3", "2/3", 0.406]]}}, "measured": ["Measured at an unlisted temperature: a = 4.104 Å and c = 5.165 Å (Zeitschrift für Naturforschung B 34, 524, 1979; COD 7221212). That crystal was made under high pressure. The relaxed volume is 7.5% larger. In the measured cell, the relaxed fractional coordinates put every atom within 0.01 Å of its measured place."], "notes_on_the_results": {"notes": ["Relaxed SrGe₂: space group P-3m1, 3 atoms in the primitive cell, 26.98 Å³ per atom, 4.78 g/cm³", "Neighbours: Sr has 6 Ge at 3.23 Å [octahedron, angles 81 to 99°]. Ge has 3 Ge at 2.63 Å and 3 Sr at 3.23 Å.", "Formation energy: −0.462 eV per atom, from fcc Sr (space group Fm-3m, ferromagnetic in RPBE, unlike the real metal) and Ge (space group Fd-3m).", "Magnetism: no moments survive from a start with parallel spins.", "Band gap (RPBE): none, as the valence and conduction bands overlap, by at least 0.27 eV. The density of states at the Fermi level, averaged over about 0.1 eV, is 0.13 per eV per atom."]}, "run_times": {"this_calculation": ["RPBE single point, 3 runs (3 atoms): from 4 s (525 k-points, light settings) to 5 s (525 k-points, spin-polarised, light settings) on 4 vCPUs, summing to 14 s.", "RPBE relaxation (3 atoms, 486 k-points, 6 steps): 8 s on 4 vCPUs (Intel Xeon).", "RPBE relaxation (3 atoms, 3,159 k-points, 5 steps): 6 s on 16 vCPUs (AMD EPYC).", "RPBE single point with band energies, 4 runs (3 atoms, 800 k-points): from 3 s (bands at 15 k-points) to 10 s (bands at 330 k-points) on 4 vCPUs (AMD EPYC), summing to 27 s.", "Together these used 4.9 vCPU-minutes."]}}